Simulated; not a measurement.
{"formula": "CuZrTiO5", "space_group": "P2_12_12_1", "property": "magnetic ground state among collinear orders", "method": {"name": "r²SCAN+U (U = 3 eV on Cu and 1.4 eV on Ti)", "program": "dft", "known_error": "It can choose the wrong order, or give one to a crystal that really has none, and on three antiferromagnets of divalent Cu in our tests, r²SCAN with a U made the strongest coupling 1.3 to 1.9 times the measured one. Its competing phases and elements may have used one too. Put on one zero, their energies agreed within 0.13 meV per atom in nine of ten, but about one magnetic run in fifty ended in another state."}, "notes": ["The moments are spins alone, and a site's is that within a sphere whose radius is about 0.4 of its atom's shortest bond.", "A label such as O4 counts that element's sites, in the structure's order.", "In our tests on ten oxides and oxychlorides of divalent Cu, the gap in r²SCAN with a U missed measured ones by 0.4 eV on average, and was from 1.0 too narrow to 0.4 too wide."], "caution": "Some of these results are doubtful; see the notes after them.", "structure": {"cell": {"a": 3.599, "b": 6.717, "c": 14.69}, "sites": [["Cu", "4a", 0.001, 0.093, 0.2546], ["Zr", "4a", 0.0818, 0.1676, 0.9035], ["Ti", "4a", 0.099, 0.6486, 0.9256], ["O", "4a", 0.0773, 0.3378, 0.1885], ["O", "4a", 0.0861, 0.384, 0.0153], ["O", "4a", 0.0988, 0.8491, 0.0372], ["O", "4a", 0.1087, 0.4458, 0.8397], ["O", "4a", 0.1124, 0.8695, 0.8509]], "relaxed_in": "r²SCAN+U (U = 3 eV on Cu and 1.4 eV on Ti)", "starting_structure": "a measured one from the Crystallography Open Database"}, "values": {"magnetic_order": "antiferromagnetic", "kind_of_order_is_decided_in_this_method": true, "net_moment_μB_per_formula_unit": 0.0, "site_moments_μB": {"Cu": [0.68, -0.68], "O4": [0.05, -0.05], "O5": [0.05, -0.05]}, "list_of_orders": [{"order": "the ground state's order (spins opposed in all of the Cu–Cu pairs at 3.36 Å, none at 3.60 Å and none at 7.66 Å)", "energy_meV_per_magnetic_atom": -13.1}, {"order": "spins opposed in all of the Cu–Cu pairs at 3.36 Å, none at 3.60 Å and half at 7.66 Å", "energy_meV_per_magnetic_atom": -13.1}, {"order": "spins opposed in all of the Cu–Cu pairs at 3.36 Å, all at 3.60 Å and half at 7.66 Å", "energy_meV_per_magnetic_atom": -13.1}, {"order": "spins opposed in all of the Cu–Cu pairs at 3.36 Å, none at 3.60 Å and all at 7.66 Å", "energy_meV_per_magnetic_atom": -13.0}, {"order": "parallel spins", "energy_meV_per_magnetic_atom": 0}]}, "ground_state": {"method": "r²SCAN+U", "program": "dft", "energy_above_hull_meV_per_atom": 24}, "notes_on_the_results": {"notes": ["By their coarse meshes of k-points, the list's energies can be several meV off.", "Spins are opposed in all of the Cu–Cu pairs at 3.36 Å and in none at 3.60 Å. The spins form (010) layers 1.2 to 2.1 Å apart, two up and two down.", "This is the lowest state found from 16 collinear starts. The list's distances and energies, per Cu, are from rougher runs with fewer k-points, on the structure relaxed from parallel spins. With the full k-points, and relaxed only where that promised a gain, this state lies 13.1 meV per Cu below parallel spins. Relaxing this order promised next to no gain, so its structure is the one to which the parallel start relaxed. The list leaves out further states, from −6.8 up.", "The electrons with a U may settle in several states, and this is the lowest that a search found in this cell."]}}